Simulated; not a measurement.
{"formula": "Ti4VB6", "space_group": "Cmmm", "property": "plasma frequency and Fermi velocity", "method": {"name": "r²SCAN", "program": "The DFT code and BoltzTraP2 26.3.1", "known_error": "In our tests on 28 metals, its plasma frequencies missed the measured ones by 13% in the median and were mostly too high, most of all in the magnets Fe and FeSn, at 1.7 and 2.6 times the measured."}, "notes": ["BoltzTraP2 interpolated the bands from 429 irreducible k-points. The sums over the Fermi surface are at 300 K, without spin–orbit coupling. The plasma frequency is Drude's, unscreened. All electrons are taken to have one mean free path λ, which isn't calculated. Correlations that make electrons heavier are left out."], "values": {"plasma_frequency_eV": 3.5, "rms_fermi_velocity_1e5_m_per_s": 3.07, "resistivity_times_mean_free_path_1e-16_ohm_m2": 13.5, "lowest_plasma_frequency_eV": 2.31, "highest_plasma_frequency_eV": 4.54, "resistivity_times_mean_free_path_along_best_axis_1e-16_ohm_m2": 8.08, "resistivity_times_mean_free_path_along_worst_axis_1e-16_ohm_m2": 27.5}, "structure": {"cell": {"a": 3.019, "b": 22.106, "c": 3.218}, "sites": [["Ti", "4i", 0, 0.3869, 0], ["Ti", "4j", 0, 0.1939, 0.5], ["V", "2a", 0, 0, 0], ["B", "4i", 0, 0.2719, 0], ["B", "4j", 0, 0.0802, 0.5], ["B", "4j", 0, 0.4611, 0.5]], "relaxed_in": "r²SCAN", "starting_structure": "a calculated one from the Open Quantum Materials Database"}, "ground_state": {"method": "r²SCAN", "program": "dft", "energy_above_hull_meV_per_atom": 78, "magnetic_order": "none"}, "notes_on_the_results": {"notes": ["The plasma frequency is 4.54 eV along a, 3.31 along c and 2.31 along b, with a root mean square of 3.50. On their own k-mesh, these sums have 0.49 states per eV and atom at the Fermi level.", "The resistivity times λ is 8.08 × 10⁻¹⁶ Ω m² along a, 16.1 along c and 27.5 along b, with a harmonic mean of 13.5."]}, "run_times": {"this_property": ["r²SCAN single point with band energies, 3 runs (11 atoms, 540 k-points): from 7 s (bands at 128 k-points) to 12 s (bands at 429 k-points) on 16 vCPUs (AMD EPYC), summing to 29 s.", "BoltzTraP2, band interpolation and Boltzmann transport, 2 runs (11 atoms, 6 bands): 3 s (128 irreducible k-points) and 4 s (429 irreducible k-points) on 4 vCPUs (AMD EPYC).", "Together these used 8.2 vCPU-minutes."]}}